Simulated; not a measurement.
{"formula": "Zr4CN", "space_group": "Imma", "property": "electric field gradients and quadrupole couplings", "method": {"name": "r²SCAN", "program": "dft", "known_error": "In our tests on 74 crystals, none a known magnet or with a U, 83 quadrupole couplings lay typically 10% from the measured ones, but small ones can be far off, and in four salts with nearly degenerate d orbitals Fe's Mössbauer splittings were mostly 1.6 to 3 times too large."}, "notes": ["The gradients are for atoms at rest. Vzz is the tensor's principal value of largest size. A coupling is the size of eQVzz/h, for the isotope's tabulated quadrupole moment Q (Stone, IAEA, INDC(NDS)-0833, 2021). A site's number counts its element's sites in the structure's order.", "The gradients are those of the magnetic state, whose order, uneven filling of the orbitals or slight distortion can give a site a gradient or an asymmetry that the structure's symmetry forbids. Where it makes a site's atoms differ, the largest is given. An NQR line leaves out the hyperfine field of that order, which would split it."], "caution": "Some of these results are doubtful; see the notes after them.", "structure": {"cell": {"a": 6.603, "b": 6.585, "c": 9.294}, "sites": [["Zr", "8h", 0, 0.0087, 0.2447], ["Zr", "8i", 0.2367, 0.25, 0.0049], ["C", "4c", 0.25, 0.25, 0.25], ["N", "4a", 0, 0, 0]], "relaxed_in": "r²SCAN", "starting_structure": "a calculated one from the Alexandria database"}, "values": {"sites": {"Zr1": {"Vzz_1e21_V_per_m2": 3.17, "asymmetry": 0.75, "isotope": "91Zr", "quadrupole_coupling_size_MHz": 13.5, "highest_NQR_line_MHz": 3.71}, "Zr2": {"Vzz_1e21_V_per_m2": -3.45, "asymmetry": 0.49, "isotope": "91Zr", "quadrupole_coupling_size_MHz": 14.7, "highest_NQR_line_MHz": 4.23}, "C": {"Vzz_1e21_V_per_m2": -0.56, "asymmetry": 0.05}, "N": {"Vzz_1e21_V_per_m2": -0.64, "asymmetry": 0.04, "Vzz_axis": "at 40° to its shortest bond (to Zr)", "isotope": "14N", "quadrupole_coupling_size_MHz": 0.317, "highest_NQR_line_MHz": 0.241}}}, "ground_state": {"method": "r²SCAN", "program": "dft", "energy_above_hull_meV_per_atom": 42, "magnetic_order": "ferromagnetic", "kind_of_order_is_decided_in_this_method": false}, "notes_on_the_results": {"notes": ["Among the atoms of N, Vzz lies along 2 different directions.", "By Löwdin's projections, N's p orbital along the axis of Vzz holds 1.41 electrons, and the two across it 1.39 each on average. These counts move charge from anions to cations, so they compare only between sites with like neighbours, and to about 0.03 electron. In our tests an imbalance of under 0.2 electron followed the gradient poorly.", "At Zr1, Zr2 and C, a coarser mesh of k-points may change the gradient by up to a quarter, or by 0.04 × 10²¹ V/m² where it is small.", "The remaining notes are on the crystal's structure and ground state.", "Another structure of this formula, one from Alexandria in space group I4_1md, lies 8 meV per atom below the crystal.", "The magnetic order is undecided, since the lowest states are too close to rank with confidence. DFT often gives a metal weak moments that the real one lacks, so this one's may not be real."]}, "run_times": {"this_property": ["r²SCAN single point with electric field gradients, 2 runs (12 atoms, spin-polarised): 22 s (432 k-points) and 55 s (10×10×10 k-mesh) on 16 vCPUs (AMD EPYC).", "r²SCAN single point (12 atoms, 432 k-points, spin-polarised): 29 s on 16 vCPUs (AMD EPYC).", "Together these used 28 vCPU-minutes."]}}